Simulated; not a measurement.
{"formula": "Sc3Zn2Al2", "space_group": "C2/m", "property": "relaxed structure and formation energy", "method": {"name": "r²SCAN", "program": "dft", "known_error": "On alloys and other crystals with few anions or none in our tests, it missed measured formation enthalpies by 0.05 eV per atom and volumes by 1.5% on average. Its competing phases and elements may have used any of our builds. Put on one zero, their energies agreed within 0.13 meV per atom in nine of ten, but about one magnetic run in fifty ended in another state."}, "notes": ["A learned potential took the relaxation's first steps, and DFT finished it. No distortion of lower symmetry was looked for, except any that an order of spins or orbitals brings, so the crystal may be unstable against one.", "The hull is built from a list of measured and predicted phases of these elements, in the same method. Most of those were relaxed by a learned potential and then loosely by DFT, which in a few left the potential's cell as it was.", "In our tests the cohesive energies of 22 transition metals missed by 0.4 eV per atom on average, and a compound carries its elements' errors in proportion.", "The states at the Fermi level are averaged over about 0.1 eV.", "A label such as Sc1 counts that element's sites, in the structure's order.", "The formation energy is relative to hcp Sc (ferromagnetic in r²SCAN, unlike the real metal; the moments lower that metal by about 40 meV per Sc atom), hcp Zn and fcc Al.", "Our list of phases has no other structure of this formula, so none was compared."], "values": {"formation_energy_eV_per_atom": -0.396, "energy_above_hull_meV_per_atom": 68, "cohesive_energy_eV_per_atom": 3.57, "band_gap_eV": 0.0, "states_at_fermi_level_per_eV_per_atom": 0.39, "unenhanced_sommerfeld_coefficient_mJ_per_K2_per_mol_of_atoms": 0.93, "density_g_per_cm3": 4.15, "volume_Å3_per_atom": 18.25, "magnetic_order": "none", "dimensions_of_bonding": 3, "is_polar": false, "nearest_neighbours_Å": {"Zn–Zn": 2.4, "Sc–Zn": 2.73, "Zn–Al": 2.74}, "neighbours": {"Sc1": "2 Zn at 2.73 Å (180° apart), 6 Al (4 at 3.05 and 2 at 3.35 Å) and 4 Sc at 3.13 Å", "Sc2": "5 Zn (1 at 2.73, 2 at 2.75 and 2 at 3.26 Å), 5 Al at 2.94 to 3.09 Å and 3 Sc (2 at 3.13 and 1 at 3.22 Å)", "Zn": "1 Zn at 2.40 Å, 6 Sc (2 at 2.73, 2 at 2.75 and 2 at 3.26 Å) and 3 Al (1 at 2.74 and 2 at 2.76 Å)", "Al": "3 Zn (1 at 2.74 and 2 at 2.76 Å) and 8 Sc at 2.94 to 3.35 Å"}, "shortest_distances_of_other_pairs_Å": {"Al–Al": 3.59}, "lowest_mixture_of_other_formulas": [{"formula": "ScZnAl", "space_group": "P6_3mc", "share_of_atoms": 0.429, "formation_energy_eV_per_atom": -0.489, "structure_is_from": "our own calculations"}, {"formula": "Sc4Zn3Al", "space_group": "R-3m", "share_of_atoms": 0.286, "formation_energy_eV_per_atom": -0.428, "structure_is_from": "Alexandria"}, {"formula": "Sc4ZnAl3", "space_group": "R-3m", "share_of_atoms": 0.286, "formation_energy_eV_per_atom": -0.463, "structure_is_from": "Alexandria"}], "energy_above_that_mixture_meV_per_atom": 68}, "structure": {"cell": {"a": 9.608, "b": 4.508, "c": 5.92, "beta": 94.91}, "sites": [["Sc", "2a", 0, 0, 0], ["Sc", "4i", 0.3787, 0, 0.2945], ["Zn", "4i", 0.1157, 0, 0.4378], ["Al", "4i", 0.3147, 0, 0.7972]], "relaxed_in": "r²SCAN", "before_relaxation": {"source": "a calculated one from the Alexandria database", "space_group": "C2/m", "cell": {"a": 9.639, "b": 4.522, "c": 5.978, "beta": 94.97}, "sites": [["Sc", "2a", 0, 0, 0], ["Sc", "4i", 0.3805, 0, 0.2929], ["Zn", "4i", 0.1168, 0, 0.4366], ["Al", "4i", 0.3139, 0, 0.7997]]}}, "notes_on_the_results": {"notes": ["No lower state came from starting with parallel or opposed spins."]}, "run_times": {"relaxation_and_ground_state": ["The learned potential PET-MAD, first guess at the structure, which DFT may not use (7 atoms): 18 s on 4 vCPUs (AMD EPYC).", "r²SCAN single point, 7 runs (7 atoms): from 10 s (288 k-points, light settings) to 20 s (288 k-points, spin-polarised, light settings) on 4 vCPUs, summing to 99 s.", "r²SCAN single point, 5 runs: from 7 s (7 atoms, 756 k-points) to 18 s (14 atoms, 144 k-points, spin-polarised, light settings) on 16 vCPUs, summing to 65 s.", "r²SCAN relaxation (7 atoms, 300 k-points, 7 steps): 13 s on 16 vCPUs (AMD EPYC).", "r²SCAN single point with band energies (7 atoms, 384 k-points, bands at 501 k-points): 7 s on 16 vCPUs (AMD EPYC).", "Together these used 30 vCPU-minutes."]}}